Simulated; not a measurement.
{"formula": "CeCoSnH2", "space_group": "P6_3/mmc", "property": "orbital make-up of the electronic states", "method": {"name": "r²SCAN, with Löwdin's projections of the states", "program": "our DFT code", "known_error": "In our tests on 61 crystals, our DFT code and VASP agreed within 0.05 eV on a centre and 1 point on a share nine times in ten, but another choice of orbitals often changes a share by 10 to 60% of itself, and typically moves a centre by 0.1 eV, or by 0.3 for an early metal's d and 0.7 for a metal's p."}, "notes": ["Our DFT code projects the states on free atoms' orbitals, made orthogonal by Löwdin's method, and our own script averages over energy, so counts and shares are approximate.", "A shell's centre is the mean energy of the middle 80% of its filled states, over all its element's atoms, and its marks are the means around their 10% and 90% points. Its count includes its share of the bonds, so a formally empty shell has one too.", "Energies are from the Fermi level, and states are counted down to −12 eV, or −17 for Ce 5d, Sn 5s and Sn 5p. A shell may have gaps between its marks, so its centre is a mean and needn't be a level. Weight in a distant band can pull a mark far out, and the centre too.", "Densities of states are of both spins, and are converged to about 5%, except beside narrow peaks and in dips. Those at the Fermi level are averaged over about 0.1 eV, so beside a steep edge they take in its tail.", "The rest of the states lies in shells that aren't named, such as most elements' outer s, or in no orbital, as between the atoms. Most metals' empty p shells aren't projected on, so their neighbours' counts and shares take in part of that weight.", "The d shell of Ce is wide enough to take in part of the neighbours' states, so its weight in the filled states and at the Fermi level can be too high.", "These states are calculated without spin–orbit coupling, which would split Ce 4f and Sn 5p.", "The remaining notes are on the crystal's structure and ground state.", "r²SCAN leaves the 4f electron of trivalent Ce at the Fermi level, which can make an insulator a metal. A partly filled 4f shell has several states in r²SCAN, and a calculation can end in one that is up to 0.1 eV per atom above the lowest.", "r²SCAN can give a metal moments that are too large, or that the real one lacks, and can choose the wrong order.", "r²SCAN puts the magnetic metals Cr, Fe and Co too low in energy beside many of their compounds, so this crystal's energy above the hull may be too high."], "caution": "The crystal's structure or ground state is in some doubt; see the notes after the results.", "structure": {"cell": {"a": 4.354, "c": 8.576}, "sites": [["Ce", "2a", 0, 0, 0], ["Co", "2c", "1/3", "2/3", 0.25], ["Sn", "2d", "1/3", "2/3", 0.75], ["H", "4f", "1/3", "2/3", 0.0654]], "relaxed_in": "r²SCAN", "starting_structure": "a calculated one, made by putting other elements into a structure from the Materials Project or the Crystallography Open Database and relaxing it with the learned potential PET-OMat"}, "values": {"filled_shells": {"Ce 5d": {"electrons_per_atom": 2.2, "centre_eV": -3.15, "lower_mark_eV": -7.1, "upper_mark_eV": -0.3}, "Ce 4f": {"electrons_per_atom": 1.2, "centre_eV": -0.46, "lower_mark_eV": -2.1, "upper_mark_eV": -0.1}, "Co 3d": {"electrons_per_atom": 8.0, "centre_eV": -1.62, "lower_mark_eV": -3.3, "upper_mark_eV": -0.4}, "Sn 5s": {"electrons_per_atom": 1.4, "centre_eV": -7.43, "lower_mark_eV": -8.7, "upper_mark_eV": -4.5}, "Sn 5p": {"electrons_per_atom": 2.7, "centre_eV": -2.3, "lower_mark_eV": -5.1, "upper_mark_eV": -0.4}, "H 1s": {"electrons_per_atom": 1.1, "centre_eV": -5.15, "lower_mark_eV": -7.2, "upper_mark_eV": -3.6}}, "states_at_the_fermi_level_per_eV_per_atom": 0.74, "mean_states_per_eV_per_atom_in_ranges_from_the_fermi_level": {"−1.5 to 0 eV": 0.82, "−0.3 to 0 eV": 0.91, "0 to 0.3 eV": 0.62, "0 to 1.5 eV": 1.65}, "shares_at_the_fermi_level_percent": {"Co 3d": 35, "Ce 4f": 31, "Ce 5d": 16, "Sn 5p": 14, "H 1s": 1, "the rest": 3}, "states_at_the_fermi_level_per_eV_per_atom_of_its_element": {"Ce 5d": 0.59, "Ce 4f": 1.14, "Co 3d": 1.3, "Sn 5s": 0.015, "Sn 5p": 0.52, "H 1s": 0.018}}, "ground_state": {"method": "r²SCAN", "program": "our DFT code", "energy_above_hull_meV_per_atom": 46, "magnetic_order": "antiferromagnetic"}, "notes_on_the_results": {"notes": ["Within 1.5 eV of the Fermi level the density of states, per eV and atom and averaged over about 0.1 eV, is highest (4.40) at +1.35 eV. Within 1.5 eV of the Fermi level it is lowest (0.43) at −0.90 eV.", "The remaining notes are on the crystal's structure and ground state.", "In its magnetic order, a distortion strains the crystal by up to 0.4% and shifts atoms by up to 0.02 Å, which is averaged out in the structure that is given."]}, "run_times": {"this_property": ["Our DFT code, r²SCAN single point with density of states (20 atoms, 160 k-points, 1,080-point k-mesh for the density of states, spin-polarised): 2.4 min on 16 vCPUs (Intel Xeon)."]}}